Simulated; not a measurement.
{"formula": "YRuSn", "space_group": "Pnma", "property": "Bader charges", "method": {"name": "r²SCAN, with Bader's analysis of the density", "program": "our DFT code", "known_error": "In our tests on over 100 crystals, our DFT code's and VASP's mean charges of an element differed by 0.01 e in the median, and by about 0.3 e at most, in perchlorates, where our DFT code's match a calculation with all the electrons."}, "notes": ["A Bader charge is not an oxidation state: in a salt it's usually smaller, and in an alloy it also counts how the atoms share the space.", "Our own script averages the atoms' charges, and gives any maximum of the density on a bond between two like atoms of a non-metal or metalloid to those atoms.", "Electrons between the atoms, as in an electride, count as an atom's unless the density has a maximum there.", "The values leave out spin–orbit coupling."], "caution": "The crystal's structure or ground state is in some doubt; see the notes after the results.", "values": {"mean_charges_e": {"Y": 1.62, "Ru": -1.4, "Sn": -0.23}, "mean_basin_volumes_Å3": {"Y": 15.6, "Ru": 24.8, "Sn": 22.8}}, "structure": {"cell": {"a": 6.963, "b": 4.518, "c": 8.042}, "sites": [["Y", "4c", 0.0235, 0.25, 0.1858], ["Ru", "4c", 0.2672, 0.25, 0.8914], ["Sn", "4c", 0.1621, 0.25, 0.5701]], "relaxed_in": "r²SCAN", "starting_structure": "a calculated one from the Open Quantum Materials Database"}, "ground_state": {"method": "r²SCAN", "program": "our DFT code", "energy_above_hull_meV_per_atom": 62, "magnetic_order": "none"}, "notes_on_the_results": {"notes": ["The remaining notes are on the crystal's structure and ground state.", "The crystal lies 62 meV per atom above another structure of this formula, one from Alexandria in space group P4/nmm."]}, "run_times": {"this_property": ["Our DFT code, r²SCAN single point with Bader charges (12 atoms, 360 k-points): 21 s on 16 vCPUs (Intel Xeon)."]}}